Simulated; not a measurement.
{"series": "Guests put into the same voids of amorphous Ni₅₀Zr₅₀, in which only the guest changes", "guest": "Zr", "host": "amorphous Ni₅₀Zr₅₀", "what": "One extra Zr atom, put in turn into each cell's roomiest void and the roomiest that lies 4.5 Å or more from that, and the lowest way that was found out of the place in which it comes to rest. That can be the site of a host atom, which it has pushed away. These are single hops, often uphill or with neighbours moving too, and not a path across the film.", "method": "Plane-wave PAW DFT in our DFT code, in neutral cells at the host's own lattice, with a Gaussian smearing of 0.1 eV and no vibrational terms. r²SCAN relaxed the atoms to about 0.025 eV/Å, and ran climbing-image elastic bands to 0.06, at the one k-point (¼, ¼, ¼) and without the program's default test that a top has only one unstable direction. Its energies are single points with a search for lower electronic states, on a shifted 2×2×2 mesh, with a smooth cutoff centred on 510 eV, and are extrapolated to no smearing. PBEsol and RPBE have the same structures, scaled to the host's volume in that functional, with no relaxation or search of their own, so a very low barrier can come out negative. They start from r²SCAN's state, or for a foreign guest from V to Ni afresh, with a moment on it.", "search": "The learned potential PET-MAD-S 1.6 let the guest fall, up to six times, to any lower state that it found within 2 Å or behind a barrier under 0.3 eV. It then pulled it in up to 16 directions until it rested in a well 2 Å or more away, and relaxed up to six of those paths. r²SCAN ran up to four of the lowest. From r²SCAN's start, another learned potential then made bands to up to 32 points around the guest, and r²SCAN ran up to three of the lowest. Where r²SCAN met a lower start, both searches proposed again from there, for up to six rounds in all. r²SCAN's lowest band from the last start that moves the guest 1.8 Å or more is given, with any that ends in a well preferred. In 2 of the voids a like guest's result pointed to a much lower path or site, so its path, or its whole structure with this guest in its place, was tried too, with more rounds from any lower start. ", "definitions": "The solution energy is the cell's with the guest, less the host's and that of an atom of the guest's element. Where the host relaxed to a lower state once the guest was taken out, that state is the reference (host_settled_by_eV). The barrier is the path's top over its start, and the top over the element is the sum of those two. Any settling of the glass along the path counts in its top and end. An element's reference is its crystal, relaxed in each functional: hexagonal close-packed Zr. A rate is (kT/h) exp(−barrier/kT), with that prefactor assumed, for a guest that is already at the start. It ignores the hop back, and so is no rate of diffusion. Neighbours lie within 0.45 Å of the sum of the two covalent radii. Charges and volumes are Bader's, and are null where the program warned of unstable basins at or beside the guest, and for Be, whose charges proved erratic. Moments are Hirshfeld's, and in a host that is otherwise no magnet a small one on the cell alone may be an artefact. atoms_near lists those within 3.6 Å of the guest, by their x, y and z from it in Å. band is at the one k-point, and gives each image's distance of the guest from its start in Å, and its energy in eV. Of the other bands, an unfinished one was usually stopped as too high, so its top is no saddle, and one to no well ends under 0.05 eV below its top. band's_warnings are the program's own codes. estimated_change_at_a_relaxed_volume_eV comes from the pressures and the bulk modulus, and isn't included in any value.", "lab_check": "This missed its check. In 16 scored cases in glasses of metals alone, the main method's mean barrier was on average 48% from the measured activation energy of diffusion (Hahn et al., 1987; Dörner and Mehrer, 1991; Sharma et al., 1994; Faupel et al., 2003; Rigoni et al., 2024), and too low in all, where our mark was 20%. So these single hops' barriers and rates shouldn't be taken for those of long-range diffusion. Changes between guests in one glass were off by a mean of 0.18 eV, or 65% of their measured size, and 8 of the 8 over 0.3 eV had the right sign. Ag's mean barrier in CuZr was 32% over a doubtful measurement that we had set aside beforehand. No solution energy was checked.", "known_errors": "Sites differ, so in nitrides and carbides a case's mean solution energy has a standard error of about 0.24 eV (34% of its typical size), and its mean barrier one of 0.23 eV (18%). In other hosts those are 0.16 eV (26%) and 0.18 eV (16%). A missed path leaves a barrier too high, and a missed site leaves a solution energy too high and usually its barrier too low. A settling of the glass that no run exposed counts as binding, and leaves a solution energy too low. The later rounds of the search lowered the first round's top by over 0.1 eV in 161 of 791 voids. In 5% of hops the motion across the top is chiefly the host's, so the barrier of the guest's own step may differ. In 15 cases, a search twice as hard from another seed moved 90 solution energies by a mean of 0.24 eV (31% of their mean size): 22 down and 14 up by over 0.1 eV, and at worst by 2.0. It moved 88 barriers by a mean of 0.29 eV (22% of their mean size): 22 down and 24 up by over 0.1 eV, and at worst by 2.5. It moved those 15 cases' mean barriers by a mean of 0.16 eV (12% of their mean size). Going from the one k-point to the mesh moved 1309 barriers of voids and vacancies by a mean of 0.05 eV (5% of their mean size), and a 3×3×3 mesh then moved 16 voids' barriers by a mean of 0.02 eV (1% of their mean size). VASP's r²SCAN, on the same structures, differed from 23 barriers by a mean of 0.005 eV (0.5% of their mean size). The test of a top's order left 13 voids' barriers unchanged, 12 of them in metallic glasses. Three more, in trial cells of nitrides, gave no comparison, as the repeat found a lower start. No larger cell was tried.", "the_host": {"cells": "3 periodic cells with no surface, chosen from four or five for a low energy and no strong Bragg peak, though so small a cell can be partly ordered or demixed. Learned potentials quenched them from the melt (NEP89, under 1 GPa, at about 1, 20 and 30 K/ps). The learned PET-MAD-S 1.6 annealed each briefly and kept whichever of 380 or more local disturbances, swaps of unlike atoms among them, lowered it, and r²SCAN relaxed it to about zero stress. Such a glass can still settle further, and a deposited film can be more porous, less pure or crystalline.", "atoms_in_a_cell": {"Ni": 50, "Zr": 50}, "in_r²SCAN_without_spin": {"density_g_cm3": 7.52, "one_cell's_rough_bulk_modulus_GPa": 140, "states_at_the_Fermi_level_per_eV_and_atom": 0.84, "mean_Bader_charges_e": {"Ni": -1.28, "Zr": 1.28}}}, "over_the_voids": {"solution_energy_eV": {"count": 6, "mean": {"r²SCAN": 0.28, "PBEsol": 0.28, "RPBE": 0.33}, "r²SCAN's_range": [-0.4, 1.2], "r²SCAN's_standard_error": 0.21, "methods'_agreement_beyond_0.05_eV": {"on_each_member's_sign": {"agree": 6, "disagree": 0}, "on_each_pair's_order": {"agree": 14, "disagree": 0, "too_close_to_tell": 1}}}, "barrier_eV": {"count": 6, "mean": {"r²SCAN": 0.99, "PBEsol": 0.91}, "r²SCAN's_standard_error": 0.06, "methods'_agreement_beyond_0.05_eV": {"on_each_member's_sign": {"agree": 6, "disagree": 0}, "on_each_pair's_order": {"agree": 8, "disagree": 2, "too_close_to_tell": 5}}}, "top_over_the_element_eV": {"count": 6, "mean": {"r²SCAN": 1.27, "PBEsol": 1.19, "RPBE": 1.17}, "r²SCAN's_range": [2.06], "r²SCAN's_standard_error": 0.17, "methods'_agreement_beyond_0.05_eV": {"on_each_member's_sign": {"agree": 6, "disagree": 0}, "on_each_pair's_order": {"agree": 12, "disagree": 1, "too_close_to_tell": 2}}}}, "voids": [{"cell": 1, "solution_energy_eV": {"r²SCAN": -0.4, "PBEsol": -0.34, "RPBE": -0.31}, "end_over_start_eV": {"PBEsol": 0.54, "RPBE": 0.64}, "log10_of_the_hop's_rate_per_s": {"100 °C": {"r²SCAN": -4.0, "PBEsol": -3.4, "RPBE": -2.5, "spread": 1.5}, "400 °C": {"r²SCAN": 3.8, "PBEsol": 4.1, "RPBE": 4.6, "spread": 0.8}}, "in_r²SCAN": {"start's_distance_from_the_void_Å": 1.1, "at_the_start": {"neighbours": {"Ni": {"count": 7, "shortest_Å": 2.49, "mean_Å": 2.81}, "Zr": {"count": 8, "shortest_Å": 3.01, "mean_Å": 3.32}}, "charge_e": 1.25, "volume_Å³": 15.3, "moment_μB": 0.0, "atoms_near": "Ni 2.22 0.27 -1.09; Ni -0.12 -2.45 -0.63; Ni -1.57 1.46 -1.60; Ni -2.59 0.54 0.44; Ni -0.18 0.24 2.74; Zr 2.33 0.21 1.90; Zr -2.25 -1.22 -1.79; Ni -2.44 -2.01 0.60; Zr 0.10 -2.57 1.97; Zr -1.45 2.32 1.76; Ni 1.10 2.62 1.66; Zr 0.44 3.16 -0.95; Zr 0.38 0.79 -3.26; Zr 1.75 -1.98 -2.40"}, "host_atoms_displaced_over_1_Å_at_the_start": {"Ni": 1, "Zr": 1}, "rise_in_the_cell's_pressure_on_insertion_GPa": 1.97, "estimated_change_at_a_relaxed_volume_eV": {"solution_energy": -0.14, "barrier": -0.06}, "at_the_top": {"neighbours": {"Ni": {"count": 7, "shortest_Å": 2.57, "mean_Å": 2.7}, "Zr": {"count": 6, "shortest_Å": 2.98, "mean_Å": 3.18}}, "charge_e": 1.14, "volume_Å³": 15.4, "moment_μB": 0.0, "atoms_near": "Ni 0.93 -1.55 1.83; Ni -0.29 2.55 0.34; Ni 2.08 1.38 0.93; Ni 0.15 0.95 2.49; Ni 1.26 -0.48 -2.46; Ni 0.74 -2.46 -1.12; Ni -1.67 -0.62 2.17; Zr -2.98 -0.16 -0.04; Zr 1.75 2.02 -1.55; Zr -1.07 -2.86 0.71; Zr 3.04 -0.81 -0.64; Zr -1.58 1.54 -2.45; Zr -1.24 -1.42 -2.80"}, "moving_most_across_the_top": "Ni, 2.6 Å from the guest", "at_the_end": {"neighbours": {"Ni": {"count": 7, "shortest_Å": 2.54, "mean_Å": 2.75}, "Zr": {"count": 8, "shortest_Å": 3.08, "mean_Å": 3.36}}, "charge_e": 1.2, "volume_Å³": 15.6, "moment_μB": 0.0}, "jump_Å": 2.26, "neighbours_left_behind": 6, "other_atoms_that_moved_over_1_Å": ["Zr 1.9", "Ni 1.8", "Ni 1.7", "Ni 1.7", "Ni 1.7", "Zr 1.2", "Ni 1.1"], "band": [[0.0, 0.0], [0.5, 0.48], [1.1, 0.66], [1.7, 0.84], [2.0, 0.79], [2.2, 0.78], [2.3, 0.99], [2.5, 1.35], [2.5, 1.22], [2.4, 0.9], [2.3, 0.72]], "other_bands'_tops_eV": ["1.78", "1.91", "1.79 (to no well)", "2.16 (unfinished)"], "moved_with_spin": false, "rise_in_the_cell's_pressure_from_start_to_top_GPa": 0.37}}, {"cell": 1, "took_the_site_of_a_host_atom": "Ni", "solution_energy_eV": {"r²SCAN": 0.13, "PBEsol": 0.06, "RPBE": 0.11}, "barrier_eV": {"r²SCAN": 0.93, "PBEsol": 0.92, "RPBE": 0.82}, "top_over_the_element_eV": {"r²SCAN": 1.06, "PBEsol": 0.98, "RPBE": 0.93}, "end_over_start_eV": {"r²SCAN": -0.24, "PBEsol": -0.23, "RPBE": -0.24}, "log10_of_the_hop's_rate_per_s": {"100 °C": {"r²SCAN": 0.4, "PBEsol": 0.4, "RPBE": 1.8, "spread": 1.4}, "400 °C": {"r²SCAN": 6.2, "PBEsol": 6.2, "RPBE": 7.0, "spread": 0.8}}, "in_r²SCAN": {"start's_distance_from_the_void_Å": 2.7, "at_the_start": {"neighbours": {"Ni": {"count": 5, "shortest_Å": 2.49, "mean_Å": 2.87}, "Zr": {"count": 8, "shortest_Å": 2.92, "mean_Å": 3.2}}, "charge_e": 0.94, "volume_Å³": 17.3, "moment_μB": 0.0}, "host_atoms_displaced_over_1_Å_at_the_start": {"Ni": 4, "Zr": 1}, "rise_in_the_cell's_pressure_on_insertion_GPa": 1.9, "estimated_change_at_a_relaxed_volume_eV": {"solution_energy": -0.13, "barrier": -0.02}, "at_the_top": {"neighbours": {"Ni": {"count": 7, "shortest_Å": 2.44, "mean_Å": 2.91}, "Zr": {"count": 8, "shortest_Å": 2.94, "mean_Å": 3.23}}, "charge_e": 0.92, "volume_Å³": 16.2, "moment_μB": 0.0, "atoms_near": "Ni 1.54 -0.43 -1.84; Ni 0.26 -2.44 -0.05; Ni -2.26 1.13 0.61; Zr 0.29 2.75 1.00; Ni -2.43 -0.09 -1.67; Zr 2.82 0.30 0.88; Zr -1.34 -0.09 2.68; Zr -1.23 2.24 -1.60; Ni 1.06 0.39 2.94; Zr -0.34 -2.00 -2.46; Zr -2.29 -2.29 0.45; Ni 1.97 -1.86 2.03; Ni -0.53 0.52 -3.35; Zr 1.98 2.26 -1.80"}, "moving_most_across_the_top": "Ni, 2.4 Å from the guest", "at_the_end": {"neighbours": {"Ni": {"count": 6, "shortest_Å": 2.44, "mean_Å": 2.68}, "Zr": {"count": 9, "shortest_Å": 2.92, "mean_Å": 3.41}}, "charge_e": 1.1, "volume_Å³": 15.8, "moment_μB": 0.0}, "jump_Å": 2.21, "neighbours_left_behind": 4, "other_atoms_that_moved_over_1_Å": ["Ni 2.4", "Ni 1.7", "Zr 1.7", "Ni 1.5", "Ni 1.2"], "band": [[0.0, 0.0], [0.2, 0.17], [0.5, 0.54], [0.9, 0.97], [1.3, 0.74], [1.4], [1.6, 0.65], [2.0, 0.26], [2.2, -0.12], [2.2, -0.14], [2.2, -0.23]], "other_bands'_tops_eV": ["0.88 (to no well)", "3.20 (unfinished)"], "moved_with_spin": false, "rise_in_the_cell's_pressure_from_start_to_top_GPa": 0.14}}, {"cell": 2, "took_the_site_of_a_host_atom": "Ni", "solution_energy_eV": {"r²SCAN": 0.27, "PBEsol": 0.3, "RPBE": 0.35}, "barrier_eV": {"r²SCAN": 1.02, "PBEsol": 1.03, "RPBE": 0.89}, "top_over_the_element_eV": {"r²SCAN": 1.29, "PBEsol": 1.33, "RPBE": 1.24}, "end_over_start_eV": {"r²SCAN": 0.63, "PBEsol": 0.66, "RPBE": 0.52}, "log10_of_the_hop's_rate_per_s": {"100 °C": {"r²SCAN": -0.9, "PBEsol": -1.0, "RPBE": 0.8, "spread": 1.8}, "400 °C": {"r²SCAN": 5.5, "PBEsol": 5.4, "RPBE": 6.5, "spread": 1.1}}, "in_r²SCAN": {"start's_distance_from_the_void_Å": 1.8, "at_the_start": {"neighbours": {"Ni": {"count": 4, "shortest_Å": 2.5, "mean_Å": 2.72}, "Zr": {"count": 8, "shortest_Å": 2.85, "mean_Å": 3.14}}, "charge_e": 0.75, "volume_Å³": 17.5, "moment_μB": 0.0, "atoms_near": "Ni 2.14 -1.05 0.75; Ni 0.27 2.61 0.55; Ni 1.26 1.73 -1.86; Zr -2.53 0.08 1.31; Ni 0.39 -1.53 2.38; Zr 2.27 -0.62 -1.72; Zr -1.38 2.08 -1.56; Zr 0.31 -3.06 -0.04; Zr 0.14 1.32 2.80; Zr -2.52 -1.09 -1.81; Zr 2.86 1.71 0.49; Ni -1.88 -2.51 1.42; Zr -0.15 -0.11 -3.56; Ni -0.22 -2.51 -2.55"}, "host_atoms_displaced_over_1_Å_at_the_start": {"Ni": 1}, "rise_in_the_cell's_pressure_on_insertion_GPa": 1.92, "estimated_change_at_a_relaxed_volume_eV": {"solution_energy": -0.13, "barrier": -0.06}, "at_the_top": {"neighbours": {"Ni": {"count": 6, "shortest_Å": 2.62, "mean_Å": 2.76}, "Zr": {"count": 8, "shortest_Å": 2.96, "mean_Å": 3.29}}, "charge_e": 1.16, "volume_Å³": 16.5, "moment_μB": 0.0, "atoms_near": "Ni -0.07 -2.58 0.44; Ni 2.62 0.36 -0.48; Ni -1.64 -1.17 1.79; Ni -1.67 1.61 -1.57; Ni 2.09 -1.28 1.37; Zr 1.79 1.56 1.76; Ni -1.28 1.36 2.31; Zr -3.08 0.37 0.55; Zr -0.72 -0.74 -2.99; Zr -0.65 3.21 0.25; Zr 0.70 2.18 -2.47; Zr 0.40 -1.12 3.16; Zr 2.08 -2.61 -1.02; Zr -2.40 -2.50 -0.54; Ni 2.18 2.82 -0.46"}, "moving_most_across_the_top": "Ni, 2.7 Å from the guest", "at_the_end": {"neighbours": {"Ni": {"count": 6, "shortest_Å": 2.51, "mean_Å": 2.75}, "Zr": {"count": 8, "shortest_Å": 2.96, "mean_Å": 3.25}}, "charge_e": 1.07, "volume_Å³": 16.3, "moment_μB": 0.0}, "jump_Å": 2.14, "neighbours_left_behind": 5, "other_atoms_that_moved_over_1_Å": ["Ni 4.8", "Ni 2.3", "Zr 2.2", "Zr 1.3"], "band": [[0.0, 0.0], [0.4, 0.55], [0.9, 0.89], [1.6, 0.8], [1.8, 0.79], [2.1, 1.0], [2.3, 0.87], [2.2, 0.67], [2.2, 0.65], [2.3, 0.93], [2.1, 0.75]], "band's_warnings": ["neb_end_point"], "other_bands'_tops_eV": ["2.50", "1.92 (unfinished)"], "moved_with_spin": false, "rise_in_the_cell's_pressure_from_start_to_top_GPa": 0.37}}, {"cell": 2, "solution_energy_eV": {"r²SCAN": 1.2, "PBEsol": 1.23, "RPBE": 1.18}, "barrier_eV": {"PBEsol": 0.58, "RPBE": 0.67}, "top_over_the_element_eV": {"r²SCAN": 2.06, "PBEsol": 1.81, "RPBE": 1.86}, "end_over_start_eV": {"r²SCAN": 0.07, "PBEsol": -0.12, "RPBE": -0.06}, "log10_of_the_hop's_rate_per_s": {"100 °C": {"r²SCAN": 1.4, "PBEsol": 5.0, "RPBE": 3.8, "spread": 3.6}, "400 °C": {"r²SCAN": 6.8, "PBEsol": 8.8, "RPBE": 8.1, "spread": 2.0}}, "in_r²SCAN": {"start's_distance_from_the_void_Å": 1.0, "at_the_start": {"neighbours": {"Ni": {"count": 5, "shortest_Å": 2.45, "mean_Å": 2.79}, "Zr": {"count": 8, "shortest_Å": 2.76, "mean_Å": 3.1}}, "charge_e": 0.57, "volume_Å³": 17.8, "moment_μB": 0.0, "atoms_near": "Ni -2.21 -1.02 0.28; Ni -1.38 -0.41 -2.11; Zr 0.35 2.51 -1.08; Ni 0.94 -0.52 2.62; Zr 2.57 -1.22 0.45; Ni 2.55 1.28 -0.61; Zr 0.04 -2.50 -1.67; Zr -1.72 0.51 2.47; Zr -0.47 -2.46 1.80; Ni -1.57 2.61 0.98; Zr 1.57 2.15 1.86; Zr 1.82 0.03 -2.74; Zr -2.97 1.51 -0.96"}, "host_atoms_displaced_over_1_Å_at_the_start": {"Ni": 2, "Zr": 1}, "rise_in_the_cell's_pressure_on_insertion_GPa": 2.04, "estimated_change_at_a_relaxed_volume_eV": {"solution_energy": -0.15, "barrier": 0.01}, "at_the_top": {"neighbours": {"Ni": {"count": 4, "shortest_Å": 2.57, "mean_Å": 2.87}, "Zr": {"count": 7, "shortest_Å": 2.74, "mean_Å": 3.06}}, "charge_e": 0.33, "volume_Å³": 20.0, "moment_μB": 0.0, "atoms_near": "Ni -1.01 0.61 -2.29; Ni -2.25 1.31 -0.13; Zr 0.54 -1.65 -2.11; Zr -0.07 -1.78 2.10; Zr 0.08 2.64 -0.85; Ni 1.41 0.30 2.51; Zr -1.15 1.48 2.33; Zr 2.99 -0.29 0.33; Ni 2.63 2.10 -0.62; Zr -2.73 -2.09 -0.59"}, "moving_most_across_the_top": "the guest", "at_the_end": {"neighbours": {"Ni": {"count": 6, "shortest_Å": 2.54, "mean_Å": 2.95}, "Zr": {"count": 8, "shortest_Å": 2.74, "mean_Å": 3.21}}, "charge_e": 0.72, "volume_Å³": 18.1, "moment_μB": 0.0}, "jump_Å": 2.23, "neighbours_left_behind": 6, "other_atoms_that_moved_over_1_Å": ["Ni 1.8", "Zr 1.6", "Ni 1.5", "Ni 1.5", "Zr 1.3", "Zr 1.2"], "band": [[0.0, 0.0], [0.2, 0.48], [0.4, 0.7], [0.7, 0.7], [1.0, 0.75], [2.0, 0.18], [2.2, -0.03]], "other_bands'_tops_eV": ["0.76", "0.81", "0.91", "1.18", "1.10 (unfinished)"], "moved_with_spin": false, "rise_in_the_cell's_pressure_from_start_to_top_GPa": -0.08}}, {"cell": 3, "solution_energy_eV": {"r²SCAN": 0.31, "PBEsol": 0.28, "RPBE": 0.36}, "barrier_eV": {"r²SCAN": 0.99, "PBEsol": 0.76, "RPBE": 0.7}, "top_over_the_element_eV": {"r²SCAN": 1.3, "PBEsol": 1.04, "RPBE": 1.06}, "end_over_start_eV": {"r²SCAN": 0.38, "PBEsol": 0.22, "RPBE": 0.25}, "log10_of_the_hop's_rate_per_s": {"100 °C": {"r²SCAN": -0.5, "PBEsol": 2.7, "RPBE": 3.4, "spread": 3.9}, "400 °C": {"r²SCAN": 5.7, "PBEsol": 7.5, "RPBE": 7.9, "spread": 2.2}}, "in_r²SCAN": {"start's_distance_from_the_void_Å": 1.1, "at_the_start": {"neighbours": {"Ni": {"count": 6, "shortest_Å": 2.55, "mean_Å": 2.7}, "Zr": {"count": 7, "shortest_Å": 2.88, "mean_Å": 3.23}}, "charge_e": 1.06, "volume_Å³": 16.0, "moment_μB": 0.0, "atoms_near": "Ni 1.49 1.12 -1.75; Ni -2.46 -0.37 0.69; Ni 1.69 -1.41 -1.39; Ni -0.03 2.72 -0.39; Ni 1.69 -2.01 0.96; Zr -0.66 1.90 2.07; Zr -0.77 -2.11 -1.83; Ni 1.72 2.02 1.17; Zr -1.02 -2.62 1.65; Zr 1.07 -0.45 3.07; Zr 3.26 0.29 0.24; Zr -1.39 1.39 -2.79; Zr -2.92 2.08 -0.29"}, "host_atoms_displaced_over_1_Å_at_the_start": {"Ni": 2, "Zr": 1}, "rise_in_the_cell's_pressure_on_insertion_GPa": 2.12, "estimated_change_at_a_relaxed_volume_eV": {"solution_energy": -0.16, "barrier": 0.04}, "at_the_top": {"neighbours": {"Ni": {"count": 6, "shortest_Å": 2.51, "mean_Å": 2.79}, "Zr": {"count": 8, "shortest_Å": 2.88, "mean_Å": 3.26}}, "charge_e": 0.91, "volume_Å³": 16.6, "moment_μB": 0.0, "atoms_near": "Ni -0.91 -0.32 2.32; Ni 1.74 -0.34 1.80; Ni -0.50 -0.42 -2.61; Ni -1.13 -2.51 0.66; Zr 1.87 -2.19 -0.13; Zr -0.17 2.12 -1.98; Ni 1.07 2.67 0.51; Zr -2.79 -0.75 -0.91; Zr -1.91 2.44 0.57; Zr 2.49 0.21 -2.08; Ni -2.96 0.37 1.33; Zr 0.42 1.79 2.91"}, "moving_most_across_the_top": "the guest", "at_the_end": {"neighbours": {"Ni": {"count": 7, "shortest_Å": 2.55, "mean_Å": 2.74}, "Zr": {"count": 7, "shortest_Å": 2.93, "mean_Å": 3.15}}, "charge_e": 1.15, "volume_Å³": 14.8, "moment_μB": 0.0}, "jump_Å": 2.31, "neighbours_left_behind": 6, "other_atoms_that_moved_over_1_Å": ["Ni 2.2", "Ni 1.5", "Zr 1.4", "Ni 1.2", "Ni 1.2", "Ni 1.2", "Ni 1.2", "Ni 1.1", "Zr 1.1", "Zr 1.1", "Zr 1.1", "Zr 1.1", "Zr 1.0", "Ni 1.0", "Ni 1.0", "Ni 1.0", "Ni 1.0"], "band": [[0.0, 0.0], [0.1, 0.23], [0.1, 0.18], [0.6, 0.65], [0.9], [1.6, 0.94], [1.4, 1.03], [1.4, 0.89], [1.9, 1.07], [2.3, 0.7], [2.3, 0.34]], "other_bands'_tops_eV": ["1.93", "2.03", "1.22 (to no well)", "1.47 (unfinished)", "2.20 (unfinished)"], "moved_with_spin": false, "rise_in_the_cell's_pressure_from_start_to_top_GPa": -0.27}}, {"cell": 3, "took_the_site_of_a_host_atom": "Ni", "solution_energy_eV": {"r²SCAN": 0.18, "PBEsol": 0.17, "RPBE": 0.25}, "barrier_eV": {"r²SCAN": 0.87, "PBEsol": 0.95, "RPBE": 0.84}, "top_over_the_element_eV": {"r²SCAN": 1.06, "PBEsol": 1.13, "RPBE": 1.09}, "end_over_start_eV": {"r²SCAN": -0.26, "PBEsol": -0.36, "RPBE": -0.31}, "log10_of_the_hop's_rate_per_s": {"100 °C": {"r²SCAN": 1.1, "PBEsol": 0.0, "RPBE": 1.5, "spread": 1.5}, "400 °C": {"r²SCAN": 6.6, "PBEsol": 6.0, "RPBE": 6.8, "spread": 0.8}}, "in_r²SCAN": {"start's_distance_from_the_void_Å": 1.3, "at_the_start": {"neighbours": {"Ni": {"count": 6, "shortest_Å": 2.49, "mean_Å": 2.81}, "Zr": {"count": 8, "shortest_Å": 3.02, "mean_Å": 3.22}}, "charge_e": 0.79, "volume_Å³": 17.7, "moment_μB": 0.0, "atoms_near": "Ni -0.91 2.00 -1.17; Ni 1.40 -1.34 1.69; Ni 2.48 0.84 0.56; Ni 0.60 0.94 2.68; Zr -0.37 -2.87 0.86; Zr 0.61 2.86 0.77; Ni -2.60 -1.26 1.00; Zr -1.86 1.41 2.03; Ni -0.83 -1.12 2.79; Zr 2.26 -1.70 -1.41; Zr 1.86 1.52 -2.07; Zr -3.05 0.49 -0.80; Zr -1.01 -1.97 -2.35"}, "host_atoms_displaced_over_1_Å_at_the_start": {"Ni": 2}, "rise_in_the_cell's_pressure_on_insertion_GPa": 2.1, "estimated_change_at_a_relaxed_volume_eV": {"solution_energy": -0.16, "barrier": -0.05}, "at_the_top": {"neighbours": {"Ni": {"count": 4, "shortest_Å": 2.37, "mean_Å": 2.78}, "Zr": {"count": 9, "shortest_Å": 2.99, "mean_Å": 3.26}}, "charge_e": 0.71, "volume_Å³": 18.3, "moment_μB": 0.0}, "moving_most_across_the_top": "the guest", "at_the_end": {"neighbours": {"Ni": {"count": 6, "shortest_Å": 2.78, "mean_Å": 2.95}, "Zr": {"count": 8, "shortest_Å": 3.01, "mean_Å": 3.13}}, "charge_e": 0.82, "volume_Å³": 17.4, "moment_μB": 0.0}, "jump_Å": 2.19, "neighbours_left_behind": 5, "other_atoms_that_moved_over_1_Å": ["Zr 2.1", "Ni 2.1", "Ni 2.1", "Ni 1.3", "Ni 1.2", "Zr 1.2", "Ni 1.1", "Ni 1.1"], "band": [[0.0, 0.0], [0.1, 0.16], [0.0, 0.26], [0.4, 0.65], [0.7], [1.2, 0.69], [1.5, 0.38], [1.7, 0.17], [1.8, 0.21], [2.0, -0.25], [2.2, -0.4]], "moved_with_spin": false, "rise_in_the_cell's_pressure_from_start_to_top_GPa": 0.32}}], "run_times": ["a search for paths on the learned potential PET-MAD-S 1.6 (101 atoms): 3,536 s on 16 vCPUs (Intel Xeon).", "r²SCAN relaxations and elastic bands in our DFT code, for a guest in a void, 14 runs (101 atoms): 27 to 133 s each on one H100.", "searches for saddles and their ends with a learned potential, and not DFT, 6 runs (101 atoms): 26 to 126 s each on one shared H100.", "searches for lower electronic states, and single points in r²SCAN, PBEsol and RPBE, in our DFT code, 6 runs (101 atoms): 119 to 144 s each on one H100.", "r²SCAN relaxation of an element's crystal in our DFT code (2 atoms): 12 s on 8 vCPUs (AMD EPYC).", "PBEsol relaxation of an element's crystal in our DFT code (2 atoms): 8 s on 8 vCPUs (AMD EPYC).", "RPBE relaxation of an element's crystal in our DFT code (2 atoms): 9 s on 8 vCPUs (AMD EPYC).", "searches for lower electronic states, and single points in r²SCAN, PBEsol and RPBE, in our DFT code, 3 runs (100 atoms): 38 to 57 s each on one H200."]}